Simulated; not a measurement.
{"formula": "MgPd3Pt2", "space_group": "P2_1/m", "property": "plasma frequency and Fermi velocity", "method": {"name": "r²SCAN", "program": "The DFT code and BoltzTraP2 26.3.1", "known_error": "In our tests on 28 metals, its plasma frequencies missed the measured ones by 13% in the median and were mostly too high, most of all in the magnets Fe and FeSn, at 1.7 and 2.6 times the measured."}, "notes": ["BoltzTraP2 interpolated the bands from 2261 irreducible k-points. The sums over the Fermi surface are at 300 K, without spin–orbit coupling. The plasma frequency is Drude's, unscreened. All electrons are taken to have one mean free path λ, which isn't calculated. Correlations that make electrons heavier are left out."], "values": {"plasma_frequency_eV": 4.9, "rms_fermi_velocity_1e5_m_per_s": 3.98, "resistivity_times_mean_free_path_1e-16_ohm_m2": 9.37, "lowest_plasma_frequency_eV": 3.54, "highest_plasma_frequency_eV": 6.28, "resistivity_times_mean_free_path_along_best_axis_1e-16_ohm_m2": 6.15, "resistivity_times_mean_free_path_along_worst_axis_1e-16_ohm_m2": 16.4}, "structure": {"cell": {"a": 5.507, "b": 2.791, "c": 11.799, "beta": 90.53}, "sites": [["Mg", "2e", 0.1272, 0.25, 0.2499], ["Pd", "2e", 0.1249, 0.25, 0.918], ["Pd", "2e", 0.6238, 0.25, 0.5868], ["Pd", "2e", 0.6324, 0.25, 0.251], ["Pt", "2e", 0.122, 0.25, 0.5832], ["Pt", "2e", 0.6252, 0.25, 0.9111]], "relaxed_in": "r²SCAN", "starting_structure": "a calculated one from the Alexandria database"}, "ground_state": {"method": "r²SCAN", "program": "dft", "energy_above_hull_meV_per_atom": 49, "magnetic_order": "none"}, "notes_on_the_results": {"notes": ["The plasma frequency is 6.28 eV along b, 4.48 at 2° from the normal to the bc plane and 3.54 at 2° from c, with a root mean square of 4.90. On their own k-mesh, these sums have 0.88 states per eV and atom at the Fermi level.", "The resistivity times λ is 6.15 × 10⁻¹⁶ Ω m² along b, 10.3 at 3° from the normal to the bc plane and 16.4 at 3° from c, with a harmonic mean of 9.37."]}, "run_times": {"this_property": ["r²SCAN single point with band energies, 10 runs (12 atoms, 240 k-points): from 18 s (bands at 753 k-points) to 74 s (bands at 754 k-points) on 16 vCPUs, summing to 5.5 min.", "BoltzTraP2, band interpolation and Boltzmann transport, 4 runs (12 atoms, 16 bands): from 13 s (113 irreducible k-points) to 45 s (2,261 irreducible k-points) on 4 vCPUs (AMD EPYC), summing to 91 s.", "Together these used 95 vCPU-minutes."]}}